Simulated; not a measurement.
{"formula": "C28H22CuN8O6", "space_group": "P-1", "property": "refractive index and optical absorption", "method": {"name": "r²SCAN+rVV10 by independent particles, moved to HSE06's gap, without excitons, local fields, phonons or spin–orbit coupling", "program": "dft", "known_error": "We have no test on magnets, and in our tests on 54 other crystals with direct gaps over 1.2 eV, it missed the refractive index measured below the gap by 3% on average."}, "notes": ["In a magnet one shift for all transitions is crude, and those within an ion's own shell, which colour many such crystals, are missing. Local fields would lower the index and the absorption most for light polarised perpendicular to its chains.", "The onsets share the error of HSE06's gap. In our tests on nine magnetic oxides of copper, HSE06's gap was always wider than the measured one, by 1.4 eV on average.", "The remaining notes are on the crystal's structure and ground state.", "r²SCAN binds monovalent Cu in oxides too weakly against divalent Cu and the metal, by about 0.1 eV for each Cu atom in our test against measurement. So it makes Cu₂O unstable against CuO and Cu, though the real one is stable.", "Without a U, the gap in r²SCAN+rVV10 of a compound with moments on an open d shell can be several times too narrow.", "r²SCAN+rVV10 can choose the wrong magnetic order, or give one to a crystal that really has none."], "caution": "Some of these results are doubtful; see the notes after them.", "structure": {"cell": {"a": 6.569, "b": 8.713, "c": 10.794, "alpha": 99.99, "beta": 97.33, "gamma": 93.04}, "sites": [["Cu", "1a", 0, 0, 0], ["C", "2i", 0.0975, 0.6912, 0.3893], ["C", "2i", 0.1077, 0.1552, 0.2631], ["C", "2i", 0.1187, 0.2959, 0.4821], ["C", "2i", 0.22, 0.2475, 0.3709], ["C", "2i", 0.2324, 0.2099, 0.8869], ["C", "2i", 0.2727, 0.7146, 0.3234], ["C", "2i", 0.3151, 0.5996, 0.2248], ["C", "2i", 0.3874, 0.152, 0.1538], ["C", "2i", 0.395, 0.237, 0.8068], ["C", "2i", 0.4026, 0.852, 0.3593], ["C", "2i", 0.4252, 0.2937, 0.3669], ["C", "2i", 0.4329, 0.1236, 0.7054], ["C", "2i", 0.481, 0.6233, 0.1619], ["C", "2i", 0.5089, 0.244, 0.2569], ["O", "2i", 0.1374, 0.6179, 0.8941], ["O", "2i", 0.1612, 0.3232, 0.9506], ["O", "2i", 0.1828, 0.0665, 0.8897], ["N", "2i", 0.0548, 0.4234, 0.653], ["N", "2i", 0.0609, 0.7743, 0.4986], ["N", "2i", 0.1884, 0.1096, 0.156], ["N", "2i", 0.1946, 0.4172, 0.5723], ["H", "2i", 0.0518, 0.8819, 0.7377], ["H", "2i", 0.034, 0.6581, 0.9465], ["H", "2i", 0.0759, 0.5045, 0.7364], ["H", "2i", 0.1688, 0.5207, 0.9243], ["H", "2i", 0.2195, 0.491, 0.1969], ["H", "2i", 0.333, 0.0169, 0.6772], ["H", "2i", 0.333, 0.7232, 0.7512], ["H", "2i", 0.3691, 0.9396, 0.4367], ["H", "2i", 0.4495, 0.1113, 0.0669], ["H", "2i", 0.4865, 0.4678, 0.9127], ["H", "2i", 0.5174, 0.3676, 0.4476]], "relaxed_in": "r²SCAN+rVV10", "starting_structure": "a measured one from the Crystallography Open Database"}, "values": {"refractive_index_at_long_wavelengths": 1.83, "electronic_permittivity": 3.35, "refractive_index_at_589_nm": 1.89, "refractive_index_at_589_nm_by_polarisation": {"at 44° from b": 1.55, "at 46° from b": 1.93, "at 39° from a": 2.14}, "birefringence_at_long_wavelengths": 0.517, "birefringence_at_589_nm": 0.589, "abbe_number": 20, "onset_of_direct_absorption_at_1_per_μm_eV": 4.38, "onset_above_band_gap_eV": 1.15, "onset_of_direct_absorption_at_10_per_μm_eV": 4.62, "direct_absorption_at_589_nm_per_μm": 0, "efficiency_of_an_ideal_solar_cell_0.5_μm_thick_by_direct_absorption_percent": 0.6}, "ground_state": {"method": "r²SCAN+rVV10", "program": "dft", "energy_above_hull_meV_per_atom": 209, "magnetic_order": "ferromagnetic", "kind_of_order_is_decided_in_this_method": false}, "notes_on_the_results": {"notes": ["Every transition is moved up by 1.40 eV, which makes the least direct gap 3.22 eV, as in HSE06. That is also its band gap.", "The transition across r²SCAN+rVV10's least direct gap, at Γ, is forbidden or nearly so: its Kane energy 2|p|²/m is under 0.01 eV. The first transition at that point whose mean Kane energy is 1 eV or more lies 1.37 eV higher.", "Direct absorption that is under 1 per μm, but can still matter in a thick piece, begins at the least direct gap of 3.22 eV.", "Some polarisation reaches 1 per μm at 3.53 eV, but from 3.64 to 4.12 eV none does, and only at 4.70 eV do they all. The first polarisation lies at 44° from a and the last at 35° from b, 75° apart. In between, the strongest absorption falls back to 0.00 per μm, at 3.82 eV.", "Up to 10 eV, the mean ε₂, smoothed, has 6 peaks, of which the lowest in energy and the most prominent are 5.2 at 4.8 eV, 4.6 at 5.5 eV, 3.1 at 6.1 eV and 3.5 at 6.8 eV.", "A weaker band lies below the main absorption, and the onset at 1 per μm may be either's.", "The remaining notes are on the crystal's structure and ground state.", "Its volume ends 8% smaller than in the measured structure from which it began. The calculation leaves out thermal and zero-point expansion.", "The magnetic order is undecided, since the lowest states are too close to rank with confidence."]}, "run_times": {"this_property": ["HSE06 single point with band energies (65 atoms, 12 k-points, bands at 4 k-points, spin-polarised): 74 s on 32 vCPUs (AMD EPYC).", "r²SCAN+rVV10 single point with independent-particle optics, 2 runs (65 atoms, 96 k-points, spin-polarised): 2.2 min (1 k-point for the optics, 83 empty bands) and 81 min (151 empty bands) on 16 vCPUs (AMD EPYC).", "Together these used 23 vCPU-hours."]}}